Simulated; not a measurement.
{"formula": "Ti8O2N3", "space_group": "C2/m", "property": "orbital make-up of the electronic states", "method": {"name": "r²SCAN, with Löwdin's projections of the states", "program": "our DFT code", "known_error": "In our tests on 61 crystals, our DFT code and VASP agreed within 0.05 eV on a centre and 1 point on a share nine times in ten, but another choice of orbitals often changes a share by 10 to 60% of itself, and typically moves a centre by 0.1 eV, or by 0.3 for an early metal's d and 0.7 for a metal's p."}, "notes": ["Our DFT code projects the states on free atoms' orbitals, made orthogonal by Löwdin's method, and our own script averages over energy, so counts and shares are approximate.", "A shell's centre is the mean energy of the middle 80% of its filled states, over all its element's atoms, and its marks are the means around their 10% and 90% points. Its count includes its share of the bonds, so a formally empty shell has one too.", "What a shell has below the lowest energy that is counted, as in the 2s bands of N, O and F, is left out, so its count can be short.", "Energies are from the Fermi level, and states are counted down to −12 eV. A shell may have gaps between its marks, so its centre is a mean and needn't be a level. Weight in a distant band can pull a mark far out, and the centre too.", "Densities of states are of both spins, and are converged to about 5%, except beside narrow peaks and in dips. Those at the Fermi level are averaged over about 0.1 eV, so beside a steep edge they take in its tail.", "The rest of the states lies in shells that aren't named, such as most elements' outer s, or in no orbital, as between the atoms. Most metals' empty p shells aren't projected on, so their neighbours' counts and shares take in part of that weight."], "structure": {"cell": {"a": 10.31, "b": 5.907, "c": 5.215, "beta": 110.46}, "sites": [["Ti", "4i", 0.122, 0, 0.754], ["Ti", "4i", 0.3768, 0, 0.2635], ["Ti", "8j", 0.1193, 0.2503, 0.2472], ["O", "4i", 0.2486, 0, 0.5014], ["N", "2a", 0, 0, 0], ["N", "4h", 0, 0.2463, 0.5]], "relaxed_in": "r²SCAN", "starting_structure": "a calculated one from the Alexandria database"}, "values": {"filled_shells": {"Ti 3d": {"electrons_per_atom": 2.7, "centre_eV": -2.42, "lower_mark_eV": -6.8, "upper_mark_eV": -0.3}, "O 2p": {"electrons_per_atom": 4.9, "centre_eV": -7.66, "lower_mark_eV": -8.3, "upper_mark_eV": -5.9}, "N 2p": {"electrons_per_atom": 4.1, "centre_eV": -5.69, "lower_mark_eV": -6.9, "upper_mark_eV": -4.7}}, "states_at_the_fermi_level_per_eV_per_atom": 0.57, "mean_states_per_eV_per_atom_in_ranges_from_the_fermi_level": {"−1.5 to 0 eV": 0.52, "−0.3 to 0 eV": 0.62, "0 to 0.3 eV": 0.66, "0 to 1.5 eV": 0.73}, "shares_at_the_fermi_level_percent": {"Ti 3d": 90, "N 2p": 3, "O 2p": 2, "the rest": 5}, "states_at_the_fermi_level_per_eV_per_atom_of_its_element": {"Ti 3d": 0.84, "O 2p": 0.082, "N 2p": 0.075}}, "ground_state": {"method": "r²SCAN", "program": "our DFT code", "energy_above_hull_meV_per_atom": 73, "magnetic_order": "none"}, "notes_on_the_results": {"notes": ["Within 1.5 eV of the Fermi level the density of states, per eV and atom and averaged over about 0.1 eV, is highest (0.92) at +1.40 eV. Within 1.5 eV of the Fermi level it is lowest (0.37) at −1.00 eV."]}, "run_times": {"this_property": ["Our DFT code, r²SCAN single point with density of states (13 atoms, 448 k-points, 14×14×14 k-mesh for the density of states): 48 s on 16 vCPUs (AMD EPYC)."]}}